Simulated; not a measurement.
{"formula": "CsRuS2", "space_group": "C2/m", "property": "effective masses", "method": {"name": "r²SCAN+rVV10 without spin–orbit coupling or phonons, as the bare bands' conductivity masses, averaged over each edge's carriers at 300 K", "program": "The DFT code and BoltzTraP2 26.3.1"}, "notes": ["A carrier's mass is the harmonic mean over directions.", "The distance to the next band is the least at one k-point, among the states within 0.1 eV of the edge.", "The moments are held in their order, which a real crystal may have lost at 300 K. Another order, even of nearly the same energy, can halve or double a heavy mass.", "Coordinates of k are in the reciprocal axes of the conventional cell.", "The remaining notes are on the crystal's structure and ground state.", "r²SCAN+rVV10 can choose the wrong magnetic order, or give one to a crystal that really has none."], "caution": "Some of these results are doubtful; see the notes after them.", "structure": {"cell": {"a": 12.749, "b": 5.409, "c": 7.022, "beta": 115.51}, "sites": [["Cs", "4i", 0.1702, 0, 0.6352], ["Ru", "4g", 0, 0.2501, 0], ["S", "4i", 0.1568, 0, 0.1122], ["S", "4i", 0.4907, 0, 0.7367]], "relaxed_in": "r²SCAN+rVV10", "starting_structure": "a calculated one, made by putting other elements into a structure from the Materials Project or the Crystallography Open Database and relaxing it with the learned potential PET-OMat"}, "values": {"electron_mass_mₑ": 3.5, "electron_masses_by_direction_mₑ": {"along c": 1.6, "along b": 5.3, "normal to the bc plane": 18}, "electron_density_of_states_mass_mₑ": 7.5, "effective_density_of_conduction_states_at_300_K_per_cm3": 5.1e+20, "conduction_bottom_at": "zone-boundary point k = (0.5, 0.5, −0.5)", "distance_to_the_next_conduction_band_of_its_spin_eV": 0.44, "hole_mass_mₑ": 3.6, "hole_masses_by_direction_mₑ": {"at 10° from the normal to the ab plane": 2.6, "along b": 3.3, "at 10° from a": 7.2}, "hole_density_of_states_mass_mₑ": 7.3, "effective_density_of_valence_states_at_300_K_per_cm3": 4.9e+20, "valence_top_at": "near k = (0.07, 0.48, −0.51)", "distance_to_the_next_valence_band_of_its_spin_eV": 0.09}, "ground_state": {"method": "r²SCAN+rVV10", "program": "dft", "energy_above_hull_meV_per_atom": 66, "magnetic_order": "antiferromagnetic"}, "notes_on_the_results": {"notes": ["The conduction band comes within 0.02 eV of its bottom at a point near k = (0.07, 0.48, −0.51) too.", "HSE06 puts the conduction bottom near k = (0.59, 0, −0.54), so the electrons' masses may differ from these.", "The gap of these bands, 0.29 eV, is well under HSE06's, 1.11, but HSE06 can overstate the gaps of such compounds, so either may be the nearer.", "The real crystal may be a metal, without these band edges.", "The remaining notes are on the crystal's structure and ground state.", "The crystal's relaxation began in space group C2/c with 8 atoms in the primitive cell, and didn't keep that symmetry.", "Calculated moments can open a gap as narrow as this crystal's in one that is really a metal, as r²SCAN's do in TaSe₂, though a real gap may also be wider.", "The ground state leaves out spin–orbit coupling, which is strong on Ru, and can change or remove the moments, and with them the order and any gap."], "on_the_method": {"known_error": "We have no test on magnets or on bands as narrow as its electrons' and holes', whose masses depend strongly on the functional, and whose real carriers often hop as small polarons."}}, "run_times": {"this_property": ["r²SCAN+rVV10 single point with band energies, 6 runs (8 atoms, 210 k-points, spin-polarised): from 18 s (bands at 128 k-points) to 39 s (bands at 320 k-points) on 16 vCPUs, summing to 3.0 min.", "BoltzTraP2, band interpolation and Boltzmann transport (8 atoms, 10 bands, 643 irreducible k-points): 12 s on 4 vCPUs (Intel Xeon).", "Together these used 50 vCPU-minutes."]}}